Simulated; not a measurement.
{"step": "BBB* → B2* + B*", "face": "Mo(321)", "about": "Part of a survey of atoms and small clusters of C, B, Si and P, some with N or O, which a precursor or co-reactant might leave in the thermal atomic layer deposition of Mo on itself. The slab was cut from the crystal at rev-vdW-DF2's lattice (a = 3.149 Å), and is 8.2 Å thick, with its lowest 45% of atoms held. It has narrow (110) terraces, between close-packed steps. In rev-vdW-DF2's tests of this slab with Cl, CO and an adatom, a finer k-mesh than the energies' moved an energy of adsorption by up to 0.02 eV (0.9%), a wider cell (where the site was the same) by 0.010 eV (0.5%), and more held layers by 0.007 eV (0.4%), where the percentages are of those energies' mean size.", "method": "Plane-wave PAW DFT in our DFT code. rev-vdW-DF2 made the structures and vibrations, from starts that learned potentials proposed, and r²SCAN+rVV10, optB88-vdW and RPBE are single points on those structures. optB88-vdW is close kin to rev-vdW-DF2, so their agreement shows little, and RPBE has no dispersion, so it binds large fragments too weakly. A star marks what is adsorbed. Each fragment is alone in its cell on a clean face, where a film that grows is crowded and rough. Energies are electronic, with no zero-point energy unless they say so. The slab is Mo66, with its lowest 30 atoms held, in a cell of 1.11 nm² by 22.5 Å, with a dipole correction. Its k-mesh is 2×2 shifted for structures and 3×3 for energies, which are extrapolated from a Gaussian smearing of 0.2 eV. Each energy had a search for lower electronic states. rev-vdW-DF2's also tested for a magnet, and the other methods have spin only where it found one. Wavenumbers are with the slab held still, so by the reduced mass the stretch of a bond to one of its atoms is too low, by up to about half where that atom is much the lighter. Reactants and products are each at their lowest found, and apart, from runs that aren't among those timed here. Atoms count as bonded within 1.22 times the sum of their covalent radii plus 0.1 Å, and hollows of different stacking aren't told apart.", "search": "The learned potential PET-MAD began 18 scans and 40 guesses with the bonds half made, and refined the lowest, which it also tried at 24 other places. Another learned potential climbed from 32 copies of the lowest tops. DFT tried 2 of the lowest paths, and a lower one may exist. Moves between sites and conformers are taken to be faster than the step. One calculator jumped between all these structures, which is the likely cause of any warning on its trajectory's energy.", "known_errors": ["Against 15 barriers of small molecules on Ru, Rh, Ir and NiAl, derived from measurements (three are those of functionals that match molecular beams, one of them RPBE), the mean absolute error was 0.41 eV (46% of the mean size) in rev-vdW-DF2, 0.50 (55%) in r²SCAN+rVV10, 0.35 (39%) in optB88-vdW and 0.16 (18%) in RPBE. On average rev-vdW-DF2 put the 7 from the gas 0.56 eV (77%) too low, the 5 splittings on the surface 0.29 eV (31%) too low and the 3 recombinations 0.28 eV (22%) too high. In rev-vdW-DF2, 29 differences between them of over 0.2 eV (0.87 on average) were 58% off, and 86% had the right sign. So rev-vdW-DF2 missed our pass mark (0.2 eV and 25%, with differences under 50% off and 85% right in sign). RPBE met it. Trends between faces are barely tested. No measured case had a halogen, a precursor or a large ligand, or was on Mo or a silicide.", "No measured case had B, Si, P, a bare cluster or a C–C scission, and the error in an energy of formation grows with each atom.", "A random 162 steps were searched again on PET-MAD alone, about three times as hard and from another seed. In rev-vdW-DF2 its top was over 0.1 eV lower (about 14% of a typical barrier) in 24, and that much higher in 11. Only 10 of the lower ones were converged saddles that lead to the products, and those were at most 0.5 eV lower.", "As a test of the program alone, VASP made r²SCAN+rVV10 single points on the same structures for 1099 steps of smaller fragments without spin. Its barriers differed from our DFT code's by a mean 0.004 eV (0.6% of their mean size), and by at most 0.03."], "outcome": "The top is a saddle that was converged on DFT's forces, with a negative curvature along its mode. DFT relaxations from its two sides gave the structures before and after it. Those could stop at 0.05 eV/Å, so either may be a shelf and no true minimum.", "top_above_the_reactants_eV": {"rev-vdW-DF2": 1.23, "r²SCAN+rVV10": 1.24, "optB88-vdW": 1.25, "RPBE": 1.16, "range": "0.09 eV, 7% of their mean size (0.02 eV without RPBE)"}, "reaction_energy_eV": {"rev-vdW-DF2": 0.59, "r²SCAN+rVV10": 0.54, "optB88-vdW": 0.6, "RPBE": 0.56, "range": "0.06 eV, 10% of their mean size (0.06 eV without RPBE)", "signs": "agree"}, "rates": {"about": "By transition-state theory, at kT/h over the highest in free energy of the top and the two sides, with no tunnelling, diffusion or count of equivalent paths. Where two fragments meet, a constant is per site, and is to be multiplied by both coverages. The adsorbate's atoms vibrate harmonically on a rigid slab, with imaginary modes and those under 50 cm⁻¹ raised to that, which understates the entropy of what is loosely bound.", "°C": [200, 300, 400], "forward": {"rev-vdW-DF2_zero_point_change_to_the_top_eV": -0.07, "rev-vdW-DF2_prefactor_over_the_top_at_300_°C_per_s": "1.3e+13", "log10_rate_constant_per_s": {"rev-vdW-DF2": [0.7, 2.9, 4.5], "r²SCAN+rVV10": [0.5, 2.8, 4.4], "optB88-vdW": [0.4, 2.7, 4.3], "RPBE": [1.4, 3.5, 5.0], "range": [1.0, 0.8, 0.7], "range_without_RPBE": [0.3, 0.2, 0.2]}}, "backward": {"rev-vdW-DF2_zero_point_change_to_the_top_eV": -0.03, "rev-vdW-DF2_prefactor_over_the_top_at_300_°C_per_s": "6.6e+12", "log10_rate_constant_per_s": {"rev-vdW-DF2": [6.2, 7.4, 8.2], "r²SCAN+rVV10": [5.6, 6.9, 7.8], "optB88-vdW": [6.1, 7.3, 8.1], "RPBE": [6.6, 7.7, 8.5], "range": [1.0, 0.8, 0.7], "range_without_RPBE": [0.6, 0.5, 0.4]}}}, "in_rev-vdW-DF2": {"apart": {"BBB*": "B to 4 Mo (×2); B to 3 Mo", "B*": "B to 4 Mo", "B2*": "B to 6 Mo; B to 4 Mo"}, "along_the_path": {"before": {"eV_against_the_top_on_the_structures_mesh": -1.23, "parting_B1–B2_Å": 1.67, "bonded": "B to 4 Mo (×3)"}, "top": {"eV_against_the_top_on_the_structures_mesh": 0.0, "parting_B1–B2_Å": 2.39, "bonded": "B to 4 Mo (×3)"}, "after": {"eV_against_the_top_on_the_structures_mesh": -0.41, "parting_B1–B2_Å": 3.37, "bonded": "B to 4 Mo (×2); B to 6 Mo"}}, "at_the_top": {"bonds_to_the_slab_Å": {"B1–Mo(s)": [2.2, 2.21, 2.25, 2.37], "B2–Mo(s)": [2.23, 2.27, 2.29, 2.6], "B3–Mo(s)": [2.19, 2.39, 2.39, 2.81]}, "own_bonds_Å": {"B2–B3": 1.74}, "bader_charge_e": -1.73, "bader_charges_e": {"B1": -0.66, "B2": -0.52, "B3": -0.55}, "work_function_eV": {"clean": 4.45, "with_it": 4.71}, "d_band_centre_of_the_bonded_atoms_when_clean_eV": -0.2, "largest_move_of_a_slab_atom_Å": 0.27, "wavenumbers_cm-1": "182i 243 265 427 442 464 473 478 664", "structure_Å": "B1 0.00 0.00 0.25; B2 1.79 -1.58 0.28; B3 3.07 -2.74 0.50; Mo(s) 0.75 -1.21 -1.65; Mo(s) -1.26 0.70 -1.48; Mo(s) 1.70 1.11 -0.61; Mo(s) -1.11 -1.90 0.08; Mo(s) 2.74 -3.04 -1.65; Mo(s) 3.69 -0.72 -0.62; Mo(s) 0.92 -3.69 0.07; Mo(s) 5.64 -2.52 -0.61"}}, "run_times": ["a search for a fragment's poses with the learned potential PET-MAD (69 atoms): 218 s on 16 vCPUs (Intel Xeon).", "a search for a step's saddles with the learned potential PET-MAD (69 atoms): 866 s on 16 vCPUs (Intel Xeon).", "rev-vdW-DF2 search for a saddle and its ends in our DFT code, with the learned potential PET-MAD choosing the steps, 2 runs (69 atoms): 343 to 409 s each on 16 vCPUs (AMD EPYC).", "rev-vdW-DF2 relaxation of a slab in our DFT code (66 atoms): 29 s on 16 vCPUs (AMD EPYC).", "rev-vdW-DF2 single point on a slab in our DFT code, with a search for lower electronic states, 3 runs (66 to 69 atoms): 15 to 371 s each on 16 vCPUs (AMD EPYC).", "r²SCAN+rVV10 single point on a slab in our DFT code, with a search for lower electronic states, 2 runs (66 to 69 atoms): 109 to 161 s each on 16 vCPUs (AMD EPYC).", "optB88-vdW single point on a slab in our DFT code, with a search for lower electronic states, 2 runs (66 to 69 atoms): 31 to 107 s each on 16 vCPUs (AMD EPYC, Intel Xeon).", "RPBE single point on a slab in our DFT code, with a search for lower electronic states, 2 runs (66 to 69 atoms): 29 to 57 s each on 16 vCPUs (AMD EPYC, Intel Xeon).", "searches for saddles and their ends with a learned potential, and not DFT (69 atoms): 8 s on one shared H100.", "rev-vdW-DF2 force constants of an adsorbate by finite differences in our DFT code (69 atoms): 333 s on 16 vCPUs (Intel Xeon)."]}